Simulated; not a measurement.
{"formula": "SrLaPd2Sb2", "space_group": "P6_3/mmc", "property": "plasma frequency and Fermi velocity", "method": {"name": "r²SCAN+rVV10", "program": "The DFT code and BoltzTraP2 26.3.1", "known_error": "In our tests on 28 metals, its plasma frequencies missed the measured ones by 13% in the median and were mostly too high, most of all in the magnets Fe and FeSn, at 1.7 and 2.6 times the measured."}, "notes": ["BoltzTraP2 interpolated the bands from 176 irreducible k-points. The sums over the Fermi surface are at 300 K, without spin–orbit coupling. The plasma frequency is Drude's, unscreened. All electrons are taken to have one mean free path λ, which isn't calculated. Correlations that make electrons heavier are left out."], "structure": {"cell": {"a": 4.558, "c": 17.401}, "sites": [["Sr", "2b", 0, 0, 0.25], ["La", "2a", 0, 0, 0], ["Pd", "4f", "1/3", "2/3", 0.123], ["Sb", "4f", "1/3", "2/3", 0.6187]], "relaxed_in": "r²SCAN+rVV10", "starting_structure": "a calculated one, made by putting other elements into a structure from the Materials Project or the Crystallography Open Database and relaxing it with the learned potential PET-OMat"}, "values": {"plasma_frequency_eV": 3.37, "rms_fermi_velocity_1e5_m_per_s": 6.45, "resistivity_times_mean_free_path_1e-16_ohm_m2": 29.2, "lowest_plasma_frequency_eV": 0.66, "highest_plasma_frequency_eV": 4.1, "resistivity_times_mean_free_path_along_best_axis_1e-16_ohm_m2": 19.7, "resistivity_times_mean_free_path_along_worst_axis_1e-16_ohm_m2": 866}, "ground_state": {"method": "r²SCAN+rVV10", "program": "dft", "energy_above_hull_meV_per_atom": 8, "magnetic_order": "none"}, "notes_on_the_results": {"notes": ["The plasma frequency is 4.10 eV in the ab plane and 0.66 along c, with a root mean square of 3.37. On their own k-mesh, these sums have 0.27 states per eV and atom at the Fermi level.", "The resistivity times λ is 19.7 × 10⁻¹⁶ Ω m² in the ab plane and 866 along c, with a harmonic mean of 29.2.", "The remaining notes are on the crystal's structure and ground state.", "The crystal lies 8 meV per atom above another structure of this formula, one built by analogy with a form of BaLaPd₂Sb₂, in space group P-3m1."]}, "run_times": {"this_property": ["r²SCAN+rVV10 single point with band energies, 5 runs (12 atoms, 243 k-points): from 6 s (bands at 28 k-points) to 30 s (bands at 176 k-points) on 16 vCPUs, summing to 93 s.", "BoltzTraP2, band interpolation and Boltzmann transport, 3 runs (12 atoms, 9 bands): from 4 s (176 irreducible k-points) to 5 s (81 irreducible k-points) on 4 vCPUs (AMD EPYC), summing to 14 s.", "Together these used 26 vCPU-minutes."]}}